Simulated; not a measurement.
{"material": "amorphous P₂O₅ on GaN", "family": "amorphous insulators on GaN and silicon carbide", "design": {"channel": "GaN", "host": "P", "guest": null, "share": 0.1, "nitrogen": 0}, "what": "one periodic stack of amorphous P₂O₅ and GaN(0001), with two interfaces", "formula": "Ga120H18N120O89P32", "method": "Quenched from the melt with the learned potential PET-MAD, and partly relaxed in r²SCAN with the channel's inner planes held. The barriers use this stack's line-up, HSE06 edges for the channel, and dielectric-dependent PBE0 edges for the vibrating glass. The channel is two mirrored halves, whose backs are capped with hydrogen and face each other across a gap.", "check_against_measurements": {"summary": "Barriers for holes were compared with 18 photoemission values from three groups, mostly of simple oxides on GaN. A change of insulator within one group's values was 0.63 eV off, against 1.03 eV for predicting no change, but among the metal oxides alone it was hardly better than predicting no change. Barriers for electrons failed the same check (1.6 eV off, no better than no change), and oxynitrides, the interface's own dipole and the other properties are unchecked.", "properties": {"barrier for holes": {"bar": "missed, with an error in a change of 0.63 eV, where 0.5 was allowed and predicting no change gives 1.03", "least_change_taken_as_resolved": "0.65 eV"}}, "failed": {"barrier for electrons": "an error in a change of 1.63 eV, against a bar of 0.50 and 1.60 for predicting no change"}}, "known_limit": "Against 12 measured cases on GaN and SiC, ten of this method's conduction edges were within about 0.8 eV, as often high as low. MgO's was about 3 eV too low, and that of an oxide of Al and Ti 1.5 eV too high. So a change in the barrier for electrons between insulators was no better than predicting none.", "caveats": ["By our own rule, a cell is partly crystallised if its cations' strongest Bragg peak is over half a perfect crystal's. Glassy ones have 0.15 to 0.4 of it, and some lie between.", "The hybrid's gaps of these glasses can miss those of real films by about 2 eV either way. Silica's is 9.9 eV against a measured 8.9 (Afanas'ev and Stesmans, 2000), and MgO's barriers on GaN are 2.3 eV for holes and 0.1 for electrons, against a measured 1.2 and 2.8 (Supardan and colleagues, 2019)."], "quench_ps": 13.8, "partly_crystallised": false, "strongest_bragg_peak_of_the_cations": 0.25, "barriers_ev": {"electrons": null, "holes": null}, "r2scan_gap_at_one_k_point_ev": 0.276, "largest_force_left_ev_angstrom": 0.258, "structure_from_learned_potential": {"lattice_angstrom": [[9.567, 5.524, 0.0], [-9.567, 5.524, 0.0], [0.0, 0.0, 52.598]], "sites_fractional": [["Ga", 0.9981, 0.4996, 0.5329], ["Ga", 0.1657, 0.8315, 0.5328], ["Ga", 0.0024, 0.0009, 0.534], ["Ga", 0.163, 0.3312, 0.5329], ["Ga", 0.336, 0.6672, 0.5343], ["Ga", 0.3376, 0.1648, 0.5353], ["Ga", 0.498, 0.4963, 0.5317], ["Ga", 0.6657, 0.8321, 0.5336], ["Ga", 0.499, 0.9982, 0.5331], ["Ga", 0.6584, 0.3277, 0.5344], ["Ga", 0.8331, 0.6635, 0.5332], ["Ga", 0.8333, 0.1662, 0.5324], ["N", 0.1691, 0.6665, 0.522], ["N", 0.3317, 0.9967, 0.5211], ["N", 0.1668, 0.1681, 0.5212], ["N", 0.3304, 0.4989, 0.5218], ["N", 0.5, 0.832, 0.5213], ["N", 0.4984, 0.3324, 0.5201], ["N", 0.6666, 0.6657, 0.5218], ["N", 0.8323, 0.998, 0.5216], ["N", 0.6668, 0.1659, 0.5217], ["N", 0.8323, 0.4983, 0.5207], ["N", 0.9985, 0.8323, 0.5218], ["N", 0.9985, 0.334, 0.5208], ["Ga", 0.1674, 0.6669, 0.4843], ["Ga", 0.3333, 0.0003, 0.4842], ["Ga", 0.1672, 0.1668, 0.4843], ["Ga", 0.3326, 0.4998, 0.4842], ["Ga", 0.4999, 0.8333, 0.4842], ["Ga", 0.4997, 0.3324, 0.4837], ["Ga", 0.667, 0.6666, 0.4841], ["Ga", 0.8333, 0.9995, 0.4842], ["Ga", 0.6667, 0.1672, 0.4843], ["Ga", 0.8331, 0.4996, 0.484], ["Ga", 0.9997, 0.8334, 0.4842], ["Ga", 1.0, 0.3337, 0.4838], ["N", 0.0, 0.5, 0.4719], ["N", 0.1667, 0.8333, 0.4719], ["N", 0.0, 0.0, 0.4719], ["N", 0.1667, 0.3333, 0.4719], ["N", 0.3333, 0.6667, 0.4719], ["N", 0.3333, 0.1667, 0.4719], ["N", 0.5, 0.5, 0.4719], ["N", 0.6667, 0.8333, 0.4719], ["N", 0.5, 0.0, 0.4719], ["N", 0.6667, 0.3333, 0.4719], ["N", 0.8333, 0.6667, 0.4719], ["N", 0.8333, 0.1667, 0.4719], ["Ga", 0.0, 0.5, 0.4347], ["Ga", 0.1667, 0.8333, 0.4347], ["Ga", 0.0, 0.0, 0.4347], ["Ga", 0.1667, 0.3333, 0.4347], ["Ga", 0.3333, 0.6667, 0.4347], ["Ga", 0.3333, 0.1667, 0.4347], ["Ga", 0.5, 0.5, 0.4347], ["Ga", 0.6667, 0.8333, 0.4347], ["Ga", 0.5, 0.0, 0.4347], ["Ga", 0.6667, 0.3333, 0.4347], ["Ga", 0.8333, 0.6667, 0.4347], ["Ga", 0.8333, 0.1667, 0.4347], ["N", 0.1667, 0.6667, 0.4225], ["N", 0.3333, 1.0, 0.4225], ["N", 0.1667, 0.1667, 0.4225], ["N", 0.3333, 0.5, 0.4225], ["N", 0.5, 0.8333, 0.4225], ["N", 0.5, 0.3333, 0.4225], ["N", 0.6667, 0.6667, 0.4225], ["N", 0.8333, 1.0, 0.4225], ["N", 0.6667, 0.1667, 0.4225], ["N", 0.8333, 0.5, 0.4225], ["N", 0.0, 0.8333, 0.4225], ["N", 1.0, 0.3333, 0.4225], ["Ga", 0.1667, 0.6667, 0.3853], ["Ga", 0.3333, 1.0, 0.3853], ["Ga", 0.1667, 0.1667, 0.3853], ["Ga", 0.3333, 0.5, 0.3853], ["Ga", 0.5, 0.8333, 0.3853], ["Ga", 0.5, 0.3333, 0.3853], ["Ga", 0.6667, 0.6667, 0.3853], ["Ga", 0.8333, 1.0, 0.3853], ["Ga", 0.6667, 0.1667, 0.3853], ["Ga", 0.8333, 0.5, 0.3853], ["Ga", 0.0, 0.8333, 0.3853], ["Ga", 1.0, 0.3333, 0.3853], ["N", 0.0, 0.5, 0.3731], ["N", 0.1667, 0.8333, 0.3731], ["N", 0.0, 0.0, 0.3731], ["N", 0.1667, 0.3333, 0.3731], ["N", 0.3333, 0.6667, 0.3731], ["N", 0.3333, 0.1667, 0.3731], ["N", 0.5, 0.5, 0.3731], ["N", 0.6667, 0.8333, 0.3731], ["N", 0.5, 0.0, 0.3731], ["N", 0.6667, 0.3333, 0.3731], ["N", 0.8333, 0.6667, 0.3731], ["N", 0.8333, 0.1667, 0.3731], ["Ga", 0.0, 0.5, 0.3359], ["Ga", 0.1667, 0.8333, 0.3359], ["Ga", 0.0, 0.0, 0.3359], ["Ga", 0.1667, 0.3333, 0.3359], ["Ga", 0.3333, 0.6667, 0.3359], ["Ga", 0.3333, 0.1667, 0.3359], ["Ga", 0.5, 0.5, 0.3359], ["Ga", 0.6667, 0.8333, 0.3359], ["Ga", 0.5, 0.0, 0.3359], ["Ga", 0.6667, 0.3333, 0.3359], ["Ga", 0.8333, 0.6667, 0.3359], ["Ga", 0.8333, 0.1667, 0.3359], ["N", 0.1667, 0.6667, 0.3238], ["N", 0.3333, 1.0, 0.3238], ["N", 0.1667, 0.1667, 0.3238], ["N", 0.3333, 0.5, 0.3238], ["N", 0.5, 0.8333, 0.3238], ["N", 0.5, 0.3333, 0.3238], ["N", 0.6667, 0.6667, 0.3238], ["N", 0.8333, 1.0, 0.3238], ["N", 0.6667, 0.1667, 0.3238], ["N", 0.8333, 0.5, 0.3238], ["N", 0.0, 0.8333, 0.3238], ["N", 1.0, 0.3333, 0.3238], ["H", 0.3333, 1.0, 0.3044], ["H", 0.1667, 0.1667, 0.3044], ["H", 0.3333, 0.5, 0.3044], ["H", 0.5, 0.8333, 0.3044], ["H", 0.6667, 0.6667, 0.3044], ["H", 0.6667, 0.1667, 0.3044], ["H", 0.8333, 0.5, 0.3044], ["H", 0.0, 0.8333, 0.3044], ["H", 1.0, 0.3333, 0.3044], ["Ga", 0.9988, 0.4985, 0.0032], ["Ga", 0.1689, 0.8319, 0.0015], ["Ga", 0.9987, 0.9905, 0.9987], ["Ga", 0.1606, 0.3323, 0.001], ["Ga", 0.342, 0.6686, 0.0004], ["Ga", 0.3323, 0.1727, 0.9993], ["Ga", 0.5002, 0.5023, 0.0001], ["Ga", 0.6651, 0.8349, 0.0005], ["Ga", 0.4994, 0.992, 0.001], ["Ga", 0.6622, 0.3236, 0.0018], ["Ga", 0.8335, 0.6647, 0.0013], ["Ga", 0.8343, 0.1633, 0.0003], ["N", 0.171, 0.6654, 0.012], ["N", 0.3346, 0.0053, 0.0108], ["N", 0.1619, 0.1629, 0.0107], ["N", 0.3312, 0.4946, 0.012], ["N", 0.5016, 0.8322, 0.0152], ["N", 0.5002, 0.3336, 0.0119], ["N", 0.6669, 0.6668, 0.0114], ["N", 0.8387, 0.9993, 0.0115], ["N", 0.6672, 0.161, 0.0123], ["N", 0.8268, 0.4946, 0.0124], ["N", 0.0007, 0.8299, 0.0135], ["N", 0.9965, 0.33, 0.0142], ["Ga", 0.1685, 0.667, 0.0495], ["Ga", 0.334, 0.0013, 0.049], ["Ga", 0.1655, 0.1656, 0.0489], ["Ga", 0.3331, 0.4996, 0.0493], ["Ga", 0.5004, 0.8332, 0.0506], ["Ga", 0.4997, 0.3334, 0.0495], ["Ga", 0.6665, 0.6672, 0.0492], ["Ga", 0.8344, 0.9999, 0.049], ["Ga", 0.6672, 0.1653, 0.0496], ["Ga", 0.8321, 0.4995, 0.0499], ["Ga", 0.0001, 0.8336, 0.0499], ["Ga", 0.9994, 0.3321, 0.0504], ["N", 0.0, 0.5, 0.0615], ["N", 0.1667, 0.8333, 0.0615], ["N", 0.0, 0.0, 0.0615], ["N", 0.1667, 0.3333, 0.0615], ["N", 0.3333, 0.6667, 0.0615], ["N", 0.3333, 0.1667, 0.0615], ["N", 0.5, 0.5, 0.0615], ["N", 0.6667, 0.8333, 0.0615], ["N", 0.5, 0.0, 0.0615], ["N", 0.6667, 0.3333, 0.0615], ["N", 0.8333, 0.6667, 0.0615], ["N", 0.8333, 0.1667, 0.0615], ["Ga", 0.0, 0.5, 0.0988], ["Ga", 0.1667, 0.8333, 0.0988], ["Ga", 0.0, 0.0, 0.0988], ["Ga", 0.1667, 0.3333, 0.0988], ["Ga", 0.3333, 0.6667, 0.0988], ["Ga", 0.3333, 0.1667, 0.0988], ["Ga", 0.5, 0.5, 0.0988], ["Ga", 0.6667, 0.8333, 0.0988], ["Ga", 0.5, 0.0, 0.0988], ["Ga", 0.6667, 0.3333, 0.0988], ["Ga", 0.8333, 0.6667, 0.0988], ["Ga", 0.8333, 0.1667, 0.0988], ["N", 0.1667, 0.6667, 0.1109], ["N", 0.3333, 1.0, 0.1109], ["N", 0.1667, 0.1667, 0.1109], ["N", 0.3333, 0.5, 0.1109], ["N", 0.5, 0.8333, 0.1109], ["N", 0.5, 0.3333, 0.1109], ["N", 0.6667, 0.6667, 0.1109], ["N", 0.8333, 1.0, 0.1109], ["N", 0.6667, 0.1667, 0.1109], ["N", 0.8333, 0.5, 0.1109], ["N", 0.0, 0.8333, 0.1109], ["N", 1.0, 0.3333, 0.1109], ["Ga", 0.1667, 0.6667, 0.1481], ["Ga", 0.3333, 1.0, 0.1481], ["Ga", 0.1667, 0.1667, 0.1481], ["Ga", 0.3333, 0.5, 0.1481], ["Ga", 0.5, 0.8333, 0.1481], ["Ga", 0.5, 0.3333, 0.1481], ["Ga", 0.6667, 0.6667, 0.1481], ["Ga", 0.8333, 1.0, 0.1481], ["Ga", 0.6667, 0.1667, 0.1481], ["Ga", 0.8333, 0.5, 0.1481], ["Ga", 0.0, 0.8333, 0.1481], ["Ga", 1.0, 0.3333, 0.1481], ["N", 0.0, 0.5, 0.1603], ["N", 0.1667, 0.8333, 0.1603], ["N", 0.0, 0.0, 0.1603], ["N", 0.1667, 0.3333, 0.1603], ["N", 0.3333, 0.6667, 0.1603], ["N", 0.3333, 0.1667, 0.1603], ["N", 0.5, 0.5, 0.1603], ["N", 0.6667, 0.8333, 0.1603], ["N", 0.5, 0.0, 0.1603], ["N", 0.6667, 0.3333, 0.1603], ["N", 0.8333, 0.6667, 0.1603], ["N", 0.8333, 0.1667, 0.1603], ["Ga", 0.0, 0.5, 0.1975], ["Ga", 0.1667, 0.8333, 0.1975], ["Ga", 0.0, 0.0, 0.1975], ["Ga", 0.1667, 0.3333, 0.1975], ["Ga", 0.3333, 0.6667, 0.1975], ["Ga", 0.3333, 0.1667, 0.1975], ["Ga", 0.5, 0.5, 0.1975], ["Ga", 0.6667, 0.8333, 0.1975], ["Ga", 0.5, 0.0, 0.1975], ["Ga", 0.6667, 0.3333, 0.1975], ["Ga", 0.8333, 0.6667, 0.1975], ["Ga", 0.8333, 0.1667, 0.1975], ["N", 0.1667, 0.6667, 0.2097], ["N", 0.3333, 1.0, 0.2097], ["N", 0.1667, 0.1667, 0.2097], ["N", 0.3333, 0.5, 0.2097], ["N", 0.5, 0.8333, 0.2097], ["N", 0.5, 0.3333, 0.2097], ["N", 0.6667, 0.6667, 0.2097], ["N", 0.8333, 1.0, 0.2097], ["N", 0.6667, 0.1667, 0.2097], ["N", 0.8333, 0.5, 0.2097], ["N", 0.0, 0.8333, 0.2097], ["N", 1.0, 0.3333, 0.2097], ["H", 0.3333, 1.0, 0.2291], ["H", 0.1667, 0.1667, 0.2291], ["H", 0.3333, 0.5, 0.2291], ["H", 0.5, 0.8333, 0.2291], ["H", 0.6667, 0.6667, 0.2291], ["H", 0.6667, 0.1667, 0.2291], ["H", 0.8333, 0.5, 0.2291], ["H", 0.0, 0.8333, 0.2291], ["H", 1.0, 0.3333, 0.2291], ["P", 0.1302, 0.5253, 0.92], ["O", 0.5169, 0.1812, 0.8415], ["O", 0.4865, 0.1866, 0.7147], ["O", 0.3908, 0.3493, 0.6107], ["P", 0.0051, 0.8057, 0.9564], ["P", 0.1994, 0.9734, 0.5821], ["O", 0.3007, 0.453, 0.8401], ["O", 0.3251, 0.8359, 0.6853], ["O", 0.6573, 0.2014, 0.9228], ["P", 0.2126, 0.1314, 0.6719], ["O", 0.3775, 0.2206, 0.6752], ["P", 0.3794, 0.1458, 0.8251], ["O", 0.5044, 0.8203, 0.6071], ["O", 0.862, 0.1994, 0.9645], ["O", 0.5449, 0.9269, 0.7125], ["O", 0.927, 0.9477, 0.5678], ["O", 0.8867, 0.92, 0.6618], ["O", 0.2042, 0.4726, 0.9007], ["P", 0.6787, 0.2487, 0.8442], ["O", 0.6662, 0.2542, 0.8775], ["P", 0.9576, 0.9748, 0.5958], ["O", 0.3122, 0.6947, 0.7244], ["O", 0.006, 0.9416, 0.9635], ["O", 0.4793, 0.0147, 0.894], ["O", 0.5133, 0.61, 0.6011], ["O", 0.648, 0.4822, 0.6001], ["O", 0.1385, 0.8129, 0.9666], ["O", 0.207, 0.0832, 0.5637], ["O", 0.2904, 0.9468, 0.646], ["P", 0.419, 0.3626, 0.948], ["O", 0.1626, 0.1368, 0.647], ["O", 0.7171, 0.0402, 0.6263], ["O", 0.1271, 0.3113, 0.5684], ["O", 0.526, 0.4523, 0.8531], ["P", 0.5051, 0.7263, 0.5851], ["O", 0.5848, 0.6215, 0.8898], ["O", 0.5928, 0.2326, 0.9673], ["O", 0.7769, 0.3904, 0.8372], ["O", 0.2465, 0.849, 0.9117], ["O", 0.4285, 0.6862, 0.9699], ["O", 0.1531, 0.8346, 0.5689], ["O", 0.1408, 0.6032, 0.6129], ["P", 0.5144, 0.2202, 0.6843], ["O", 0.4247, 0.2362, 0.8009], ["O", 0.5152, 0.4854, 0.9645], ["P", 0.3464, 0.0086, 0.9066], ["O", 0.1562, 0.183, 0.6962], ["O", 0.9521, 0.2303, 0.8637], ["O", 0.3374, 0.0241, 0.5962], ["O", 0.9866, 0.9639, 0.7255], ["O", 0.518, 0.3234, 0.931], ["P", 0.3589, 0.3759, 0.8518], ["P", 0.7742, 0.5046, 0.5836], ["O", 0.6354, 0.8029, 0.5688], ["O", 0.7415, 0.3821, 0.5666], ["P", 0.3778, 0.0811, 0.7338], ["O", 0.2118, 0.6072, 0.9415], ["O", 0.7795, 0.6679, 0.6418], ["O", 0.5916, 0.1777, 0.604], ["O", 0.841, 0.8763, 0.6126], ["P", 0.1177, 0.0452, 0.7126], ["O", 0.7946, 0.9567, 0.8539], ["O", 0.9965, 0.3768, 0.9284], ["P", 0.9867, 0.3423, 0.9579], ["O", 0.9637, 0.4574, 0.9692], ["O", 0.4743, 0.4493, 0.5657], ["O", 0.8284, 0.6415, 0.5689], ["O", 0.1232, 0.3496, 0.9666], ["O", 0.5054, 0.0834, 0.6738], ["O", 0.9979, 0.1312, 0.6018], ["O", 0.0887, 0.9581, 0.6029], ["O", 0.9839, 0.3473, 0.6023], ["O", 0.3705, 0.6673, 0.5699], ["P", 0.7981, 0.8073, 0.6444], ["P", 0.3935, 0.833, 0.7132], ["O", 0.6419, 0.3494, 0.6803], ["P", 0.8252, 0.0985, 0.8584], ["P", 0.6378, 0.5983, 0.8659], ["P", 0.4931, 0.458, 0.5944], ["O", 0.4071, 0.0645, 0.9354], ["O", 0.482, 0.1959, 0.5616], ["P", 0.5486, 0.2509, 0.7795], ["O", 0.4745, 0.9338, 0.9682], ["O", 0.325, 0.2343, 0.964], ["P", 0.5199, 0.8314, 0.9557], ["O", 0.0411, 0.5225, 0.5675], ["O", 0.5114, 0.8323, 0.928], ["O", 0.8707, 0.679, 0.9664], ["O", 0.6413, 0.7927, 0.6426], ["O", 0.4363, 0.1161, 0.7606], ["O", 0.3224, 0.3497, 0.8822], ["O", 0.349, 0.4084, 0.9279], ["P", 0.639, 0.1321, 0.8947], ["O", 0.0629, 0.6004, 0.9045], ["O", 0.1127, 0.2126, 0.9132], ["P", 0.3901, 0.9349, 0.6622], ["P", 0.5456, 0.2041, 0.9404], ["O", 0.7707, 0.6645, 0.8531], ["P", 0.6039, 0.9005, 0.6314], ["P", 0.0276, 0.5107, 0.5964], ["O", 0.043, 0.787, 0.8794], ["P", 0.9917, 0.2427, 0.5835], ["O", 0.3197, 0.2264, 0.843], ["O", 0.5031, 0.9883, 0.5684], ["O", 0.2825, 0.9976, 0.8253], ["O", 0.0045, 0.7762, 0.9269], ["O", 0.6701, 0.8798, 0.9671], ["O", 0.7068, 0.1232, 0.8433], ["P", 0.0838, 0.7557, 0.9032], ["O", 0.4854, 0.8811, 0.6505], ["O", 0.5938, 0.3808, 0.7659], ["O", 0.3263, 0.9293, 0.7281], ["O", 0.7302, 0.0715, 0.8913], ["P", 0.2306, 0.3425, 0.9048], ["O", 0.1682, 0.9897, 0.6885], ["O", 0.6274, 0.1988, 0.7939], ["O", 0.2913, 0.0904, 0.8955], ["P", 0.4953, 0.1064, 0.5833], ["O", 0.8855, 0.514, 0.6032], ["O", 0.8593, 0.1712, 0.5678], ["O", 0.2467, 0.1007, 0.7328]]}, "structure_after_r2scan": {"lattice_angstrom": [[9.567, 5.524, 0.0], [-9.567, 5.524, 0.0], [0.0, 0.0, 52.598]], "sites_fractional": [["Ga", 0.9991, 0.5007, 0.5328], ["Ga", 0.1673, 0.8335, 0.5332], ["Ga", 0.0035, 0.0018, 0.5335], ["Ga", 0.1636, 0.3313, 0.5328], ["Ga", 0.3374, 0.6682, 0.5348], ["Ga", 0.3398, 0.1658, 0.5348], ["Ga", 0.4998, 0.4979, 0.5311], ["Ga", 0.6666, 0.8328, 0.5339], ["Ga", 0.5002, 0.9988, 0.533], ["Ga", 0.658, 0.3274, 0.5351], ["Ga", 0.8338, 0.664, 0.5333], ["Ga", 0.835, 0.1677, 0.5326], ["N", 0.1709, 0.6683, 0.5221], ["N", 0.3331, 0.9975, 0.5209], ["N", 0.1677, 0.1687, 0.5209], ["N", 0.3312, 0.4997, 0.522], ["N", 0.501, 0.8322, 0.5212], ["N", 0.4994, 0.333, 0.5199], ["N", 0.6685, 0.6678, 0.5215], ["N", 0.8329, 0.9989, 0.5216], ["N", 0.6684, 0.1671, 0.5218], ["N", 0.833, 0.4991, 0.5207], ["N", 0.9998, 0.8329, 0.5217], ["N", 0.9999, 0.3352, 0.5207], ["Ga", 0.1678, 0.6673, 0.4845], ["Ga", 0.3333, 0.0002, 0.4842], ["Ga", 0.1672, 0.167, 0.4843], ["Ga", 0.3325, 0.5, 0.4843], ["Ga", 0.5, 0.8332, 0.4843], ["Ga", 0.5, 0.3323, 0.4837], ["Ga", 0.6676, 0.6673, 0.4842], ["Ga", 0.8331, 0.9997, 0.4844], ["Ga", 0.667, 0.1675, 0.4845], ["Ga", 0.833, 0.4996, 0.4842], ["Ga", 0.9999, 0.8332, 0.4843], ["Ga", 1.0, 0.3337, 0.4839], ["N", 0.0, 0.5, 0.4719], ["N", 0.1667, 0.8333, 0.4719], ["N", 0.0, 0.0, 0.4719], ["N", 0.1667, 0.3333, 0.4719], ["N", 0.3333, 0.6667, 0.4719], ["N", 0.3333, 0.1667, 0.4719], ["N", 0.5, 0.5, 0.4719], ["N", 0.6667, 0.8333, 0.4719], ["N", 0.5, 0.0, 0.4719], ["N", 0.6667, 0.3333, 0.4719], ["N", 0.8333, 0.6667, 0.4719], ["N", 0.8333, 0.1667, 0.4719], ["Ga", 0.0, 0.5, 0.4347], ["Ga", 0.1667, 0.8333, 0.4347], ["Ga", 0.0, 0.0, 0.4347], ["Ga", 0.1667, 0.3333, 0.4347], ["Ga", 0.3333, 0.6667, 0.4347], ["Ga", 0.3333, 0.1667, 0.4347], ["Ga", 0.5, 0.5, 0.4347], ["Ga", 0.6667, 0.8333, 0.4347], ["Ga", 0.5, 0.0, 0.4347], ["Ga", 0.6667, 0.3333, 0.4347], ["Ga", 0.8333, 0.6667, 0.4347], ["Ga", 0.8333, 0.1667, 0.4347], ["N", 0.1667, 0.6667, 0.4225], ["N", 0.3333, 1.0, 0.4225], ["N", 0.1667, 0.1667, 0.4225], ["N", 0.3333, 0.5, 0.4225], ["N", 0.5, 0.8333, 0.4225], ["N", 0.5, 0.3333, 0.4225], ["N", 0.6667, 0.6667, 0.4225], ["N", 0.8333, 1.0, 0.4225], ["N", 0.6667, 0.1667, 0.4225], ["N", 0.8333, 0.5, 0.4225], ["N", 0.0, 0.8333, 0.4225], ["N", 1.0, 0.3333, 0.4225], ["Ga", 0.1667, 0.6667, 0.3853], ["Ga", 0.3333, 1.0, 0.3853], ["Ga", 0.1667, 0.1667, 0.3853], ["Ga", 0.3333, 0.5, 0.3853], ["Ga", 0.5, 0.8333, 0.3853], ["Ga", 0.5, 0.3333, 0.3853], ["Ga", 0.6667, 0.6667, 0.3853], ["Ga", 0.8333, 1.0, 0.3853], ["Ga", 0.6667, 0.1667, 0.3853], ["Ga", 0.8333, 0.5, 0.3853], ["Ga", 0.0, 0.8333, 0.3853], ["Ga", 1.0, 0.3333, 0.3853], ["N", 0.0, 0.5, 0.3731], ["N", 0.1667, 0.8333, 0.3731], ["N", 0.0, 0.0, 0.3731], ["N", 0.1667, 0.3333, 0.3731], ["N", 0.3333, 0.6667, 0.3731], ["N", 0.3333, 0.1667, 0.3731], ["N", 0.5, 0.5, 0.3731], ["N", 0.6667, 0.8333, 0.3731], ["N", 0.5, 0.0, 0.3731], ["N", 0.6667, 0.3333, 0.3731], ["N", 0.8333, 0.6667, 0.3731], ["N", 0.8333, 0.1667, 0.3731], ["Ga", 0.0, 0.5, 0.3359], ["Ga", 0.1667, 0.8333, 0.3359], ["Ga", 0.0, 0.0, 0.3359], ["Ga", 0.1667, 0.3333, 0.3359], ["Ga", 0.3333, 0.6667, 0.3359], ["Ga", 0.3333, 0.1667, 0.3359], ["Ga", 0.5, 0.5, 0.3359], ["Ga", 0.6667, 0.8333, 0.3359], ["Ga", 0.5, 0.0, 0.3359], ["Ga", 0.6667, 0.3333, 0.3359], ["Ga", 0.8333, 0.6667, 0.3359], ["Ga", 0.8333, 0.1667, 0.3359], ["N", 0.1667, 0.6667, 0.3238], ["N", 0.3333, 1.0, 0.3238], ["N", 0.1667, 0.1667, 0.3238], ["N", 0.3333, 0.5, 0.3238], ["N", 0.5, 0.8333, 0.3238], ["N", 0.5, 0.3333, 0.3238], ["N", 0.6667, 0.6667, 0.3238], ["N", 0.8333, 1.0, 0.3238], ["N", 0.6667, 0.1667, 0.3238], ["N", 0.8333, 0.5, 0.3238], ["N", 0.0, 0.8333, 0.3238], ["N", 1.0, 0.3333, 0.3238], ["H", 0.3333, 1.0, 0.3044], ["H", 0.1667, 0.1667, 0.3044], ["H", 0.3333, 0.5, 0.3044], ["H", 0.5, 0.8333, 0.3044], ["H", 0.6667, 0.6667, 0.3044], ["H", 0.6667, 0.1667, 0.3044], ["H", 0.8333, 0.5, 0.3044], ["H", 0.0, 0.8333, 0.3044], ["H", 1.0, 0.3333, 0.3044], ["Ga", 0.9971, 0.4985, 0.0028], ["Ga", 0.1682, 0.8331, 0.0008], ["Ga", 0.9981, 0.9915, 0.9983], ["Ga", 0.1611, 0.3335, 0.0003], ["Ga", 0.3406, 0.6684, 0.9999], ["Ga", 0.333, 0.1751, 0.9988], ["Ga", 0.5013, 0.5032, 0.0002], ["Ga", 0.665, 0.8351, 0.9999], ["Ga", 0.5003, 0.9936, 0.9998], ["Ga", 0.6611, 0.324, 0.0013], ["Ga", 0.8333, 0.6654, 0.001], ["Ga", 0.8347, 0.1647, 0.9997], ["N", 0.1697, 0.666, 0.0116], ["N", 0.3351, 0.006, 0.0103], ["N", 0.1617, 0.1638, 0.0105], ["N", 0.3315, 0.4958, 0.0118], ["N", 0.5012, 0.8329, 0.0146], ["N", 0.5, 0.3344, 0.0122], ["N", 0.6675, 0.6681, 0.0116], ["N", 0.8377, 0.0, 0.0112], ["N", 0.6678, 0.1618, 0.0122], ["N", 0.8261, 0.4954, 0.0124], ["N", 0.0006, 0.8312, 0.0134], ["N", 0.9969, 0.3309, 0.014], ["Ga", 0.1682, 0.6671, 0.0493], ["Ga", 0.3342, 0.0015, 0.0486], ["Ga", 0.1653, 0.1658, 0.0486], ["Ga", 0.3329, 0.4996, 0.0491], ["Ga", 0.5004, 0.8334, 0.0502], ["Ga", 0.4996, 0.3335, 0.0494], ["Ga", 0.6666, 0.6674, 0.0491], ["Ga", 0.8343, 0.0001, 0.0487], ["Ga", 0.6672, 0.1653, 0.0493], ["Ga", 0.8318, 0.4995, 0.0497], ["Ga", 0.0001, 0.8337, 0.0497], ["Ga", 0.9994, 0.3321, 0.0501], ["N", 0.0, 0.5, 0.0615], ["N", 0.1667, 0.8333, 0.0615], ["N", 0.0, 0.0, 0.0615], ["N", 0.1667, 0.3333, 0.0615], ["N", 0.3333, 0.6667, 0.0615], ["N", 0.3333, 0.1667, 0.0615], ["N", 0.5, 0.5, 0.0615], ["N", 0.6667, 0.8333, 0.0615], ["N", 0.5, 0.0, 0.0615], ["N", 0.6667, 0.3333, 0.0615], ["N", 0.8333, 0.6667, 0.0615], ["N", 0.8333, 0.1667, 0.0615], ["Ga", 0.0, 0.5, 0.0988], ["Ga", 0.1667, 0.8333, 0.0988], ["Ga", 0.0, 0.0, 0.0988], ["Ga", 0.1667, 0.3333, 0.0988], ["Ga", 0.3333, 0.6667, 0.0988], ["Ga", 0.3333, 0.1667, 0.0988], ["Ga", 0.5, 0.5, 0.0988], ["Ga", 0.6667, 0.8333, 0.0988], ["Ga", 0.5, 0.0, 0.0988], ["Ga", 0.6667, 0.3333, 0.0988], ["Ga", 0.8333, 0.6667, 0.0988], ["Ga", 0.8333, 0.1667, 0.0988], ["N", 0.1667, 0.6667, 0.1109], ["N", 0.3333, 1.0, 0.1109], ["N", 0.1667, 0.1667, 0.1109], ["N", 0.3333, 0.5, 0.1109], ["N", 0.5, 0.8333, 0.1109], ["N", 0.5, 0.3333, 0.1109], ["N", 0.6667, 0.6667, 0.1109], ["N", 0.8333, 1.0, 0.1109], ["N", 0.6667, 0.1667, 0.1109], ["N", 0.8333, 0.5, 0.1109], ["N", 0.0, 0.8333, 0.1109], ["N", 1.0, 0.3333, 0.1109], ["Ga", 0.1667, 0.6667, 0.1481], ["Ga", 0.3333, 1.0, 0.1481], ["Ga", 0.1667, 0.1667, 0.1481], ["Ga", 0.3333, 0.5, 0.1481], ["Ga", 0.5, 0.8333, 0.1481], ["Ga", 0.5, 0.3333, 0.1481], ["Ga", 0.6667, 0.6667, 0.1481], ["Ga", 0.8333, 1.0, 0.1481], ["Ga", 0.6667, 0.1667, 0.1481], ["Ga", 0.8333, 0.5, 0.1481], ["Ga", 0.0, 0.8333, 0.1481], ["Ga", 1.0, 0.3333, 0.1481], ["N", 0.0, 0.5, 0.1603], ["N", 0.1667, 0.8333, 0.1603], ["N", 0.0, 0.0, 0.1603], ["N", 0.1667, 0.3333, 0.1603], ["N", 0.3333, 0.6667, 0.1603], ["N", 0.3333, 0.1667, 0.1603], ["N", 0.5, 0.5, 0.1603], ["N", 0.6667, 0.8333, 0.1603], ["N", 0.5, 0.0, 0.1603], ["N", 0.6667, 0.3333, 0.1603], ["N", 0.8333, 0.6667, 0.1603], ["N", 0.8333, 0.1667, 0.1603], ["Ga", 0.0, 0.5, 0.1975], ["Ga", 0.1667, 0.8333, 0.1975], ["Ga", 0.0, 0.0, 0.1975], ["Ga", 0.1667, 0.3333, 0.1975], ["Ga", 0.3333, 0.6667, 0.1975], ["Ga", 0.3333, 0.1667, 0.1975], ["Ga", 0.5, 0.5, 0.1975], ["Ga", 0.6667, 0.8333, 0.1975], ["Ga", 0.5, 0.0, 0.1975], ["Ga", 0.6667, 0.3333, 0.1975], ["Ga", 0.8333, 0.6667, 0.1975], ["Ga", 0.8333, 0.1667, 0.1975], ["N", 0.1667, 0.6667, 0.2097], ["N", 0.3333, 1.0, 0.2097], ["N", 0.1667, 0.1667, 0.2097], ["N", 0.3333, 0.5, 0.2097], ["N", 0.5, 0.8333, 0.2097], ["N", 0.5, 0.3333, 0.2097], ["N", 0.6667, 0.6667, 0.2097], ["N", 0.8333, 1.0, 0.2097], ["N", 0.6667, 0.1667, 0.2097], ["N", 0.8333, 0.5, 0.2097], ["N", 0.0, 0.8333, 0.2097], ["N", 1.0, 0.3333, 0.2097], ["H", 0.3333, 1.0, 0.2291], ["H", 0.1667, 0.1667, 0.2291], ["H", 0.3333, 0.5, 0.2291], ["H", 0.5, 0.8333, 0.2291], ["H", 0.6667, 0.6667, 0.2291], ["H", 0.6667, 0.1667, 0.2291], ["H", 0.8333, 0.5, 0.2291], ["H", 0.0, 0.8333, 0.2291], ["H", 1.0, 0.3333, 0.2291], ["P", 0.1245, 0.5341, 0.9207], ["O", 0.4902, 0.1847, 0.8391], ["O", 0.4963, 0.1616, 0.7195], ["O", 0.3939, 0.3455, 0.6074], ["P", 0.0014, 0.8085, 0.956], ["P", 0.2084, 0.9831, 0.5824], ["O", 0.2608, 0.4577, 0.8427], ["O", 0.3362, 0.83, 0.6902], ["O", 0.6503, 0.1962, 0.9244], ["P", 0.2488, 0.1476, 0.6763], ["O", 0.4134, 0.218, 0.6789], ["P", 0.3464, 0.1524, 0.8269], ["O", 0.5069, 0.8188, 0.6084], ["O", 0.8641, 0.1971, 0.9639], ["O", 0.5477, 0.916, 0.7195], ["O", 0.9365, 0.9558, 0.5673], ["O", 0.8998, 0.9309, 0.6594], ["O", 0.2121, 0.4924, 0.9025], ["P", 0.6498, 0.2718, 0.8287], ["O", 0.6195, 0.2898, 0.8829], ["P", 0.9618, 0.9776, 0.5956], ["O", 0.3118, 0.6748, 0.7275], ["O", 0.9992, 0.9428, 0.9631], ["O", 0.4697, 0.0274, 0.8936], ["O", 0.516, 0.6099, 0.6011], ["O", 0.6574, 0.4888, 0.6011], ["O", 0.1373, 0.8202, 0.9661], ["O", 0.2175, 0.092, 0.5638], ["O", 0.3092, 0.9445, 0.6503], ["P", 0.4228, 0.3699, 0.9484], ["O", 0.2004, 0.1546, 0.6514], ["O", 0.7146, 0.0343, 0.6283], ["O", 0.128, 0.3098, 0.5682], ["O", 0.5049, 0.4843, 0.8464], ["P", 0.5082, 0.7286, 0.5859], ["O", 0.6411, 0.5745, 0.8875], ["O", 0.582, 0.2296, 0.9685], ["O", 0.7179, 0.4209, 0.8337], ["O", 0.2393, 0.8539, 0.9106], ["O", 0.4175, 0.687, 0.9688], ["O", 0.1613, 0.8442, 0.569], ["O", 0.1539, 0.613, 0.6113], ["P", 0.5409, 0.2065, 0.6899], ["O", 0.3948, 0.2336, 0.8002], ["O", 0.521, 0.4921, 0.9649], ["P", 0.3371, 0.016, 0.9067], ["O", 0.2067, 0.2136, 0.7004], ["O", 0.935, 0.3242, 0.8649], ["O", 0.3465, 0.0325, 0.5966], ["O", 0.0061, 0.0078, 0.7277], ["O", 0.5169, 0.3265, 0.9319], ["P", 0.3434, 0.3991, 0.8517], ["P", 0.7819, 0.5108, 0.5841], ["O", 0.6375, 0.8058, 0.5692], ["O", 0.7472, 0.3889, 0.5668], ["P", 0.382, 0.0646, 0.7384], ["O", 0.1954, 0.6176, 0.9428], ["O", 0.7968, 0.6713, 0.6421], ["O", 0.6061, 0.1791, 0.6025], ["O", 0.845, 0.8707, 0.611], ["P", 0.1425, 0.0705, 0.7165], ["O", 0.8485, 0.0634, 0.85], ["O", 0.9943, 0.3809, 0.9282], ["P", 0.9842, 0.3436, 0.9575], ["O", 0.9521, 0.4517, 0.9693], ["O", 0.5025, 0.4645, 0.5649], ["O", 0.8346, 0.6464, 0.5689], ["O", 0.1235, 0.3571, 0.9662], ["O", 0.5283, 0.0714, 0.6778], ["O", 0.9969, 0.1325, 0.6021], ["O", 0.098, 0.9696, 0.6029], ["O", 0.9915, 0.3533, 0.6024], ["O", 0.375, 0.6695, 0.5701], ["P", 0.8091, 0.8081, 0.6444], ["P", 0.3979, 0.8167, 0.7186], ["O", 0.674, 0.3317, 0.6879], ["P", 0.8337, 0.1817, 0.8573], ["P", 0.651, 0.5917, 0.86], ["P", 0.5035, 0.4628, 0.5939], ["O", 0.3971, 0.0682, 0.9359], ["O", 0.49, 0.1957, 0.5608], ["P", 0.5167, 0.2541, 0.7812], ["O", 0.4912, 0.9447, 0.9666], ["O", 0.323, 0.2444, 0.9646], ["P", 0.5198, 0.8287, 0.9546], ["O", 0.0452, 0.5236, 0.5671], ["O", 0.51, 0.8259, 0.927], ["O", 0.8695, 0.68, 0.9662], ["O", 0.6491, 0.7846, 0.6422], ["O", 0.4461, 0.1077, 0.7656], ["O", 0.3354, 0.3795, 0.8826], ["O", 0.3548, 0.4194, 0.9286], ["P", 0.6225, 0.1687, 0.8927], ["O", 0.058, 0.6048, 0.9038], ["O", 0.1183, 0.2301, 0.9118], ["P", 0.4035, 0.9259, 0.6669], ["P", 0.5405, 0.203, 0.9411], ["O", 0.7499, 0.6924, 0.8424], ["P", 0.6063, 0.8928, 0.6335], ["P", 0.0362, 0.5165, 0.5961], ["O", 0.0319, 0.787, 0.8788], ["P", 0.9944, 0.2454, 0.5838], ["O", 0.3014, 0.2477, 0.8425], ["O", 0.5011, 0.9841, 0.568], ["O", 0.2393, 0.0077, 0.8262], ["O", 0.9991, 0.7806, 0.9267], ["O", 0.6671, 0.8635, 0.9659], ["O", 0.7119, 0.1813, 0.8375], ["P", 0.0768, 0.7594, 0.9025], ["O", 0.4905, 0.8641, 0.6538], ["O", 0.5694, 0.3759, 0.7652], ["O", 0.3237, 0.9116, 0.7345], ["O", 0.7171, 0.1159, 0.8841], ["P", 0.239, 0.3618, 0.9052], ["O", 0.1853, 0.0031, 0.6931], ["O", 0.6188, 0.2301, 0.7989], ["O", 0.2742, 0.0931, 0.8966], ["P", 0.5022, 0.1069, 0.583], ["O", 0.8951, 0.5205, 0.6032], ["O", 0.8625, 0.1768, 0.5679], ["O", 0.2629, 0.1017, 0.7378]]}, "definitions": "The barrier for holes is the channel's valence edge less the insulator's, and that for electrons is the insulator's conduction edge less the channel's. By our own rule, the glass's valence edge passes over one filled level for every 20 anions, which in oxides usually puts it 0.2 to 0.7 eV under the highest, and with nitrogen can put it further. Its conduction edge passes over up to as many empty levels that are spread over fewer than ten atoms.", "notes_on_the_results": {"why_null": "Most of this design's stacks have no gap, so charge can cross their interfaces and pin the line-up. The mean barriers are left null, as are those of each stack with no gap."}, "run_times": ["r²SCAN and HSE06 on the channel's crystal (4 atoms): 11 s on 16 vCPUs (Intel Xeon).", "melt, quench and vibrations of the glass with PET-MAD, 6 runs (112 atoms): 2,227 to 4,585 s each on 4 vCPUs (AMD EPYC).", "r²SCAN relaxation of the glass in the DFT code, 6 runs (112 atoms): 419 to 1,302 s each on 16 vCPUs (AMD EPYC, Intel Xeon).", "levels of the glass in the DFT code, once with HSE06 and twice with dielectric-dependent PBE0, 6 runs (112 atoms): 231 to 445 s each on 16 vCPUs (AMD EPYC, Intel Xeon).", "melt and quench of the insulator on the channel with PET-MAD, 10 runs (289 atoms): 955 to 2,110 s each on 16 vCPUs (AMD EPYC, Intel Xeon).", "r²SCAN relaxation of the stack in the DFT code, 10 runs (379 atoms): 726 to 1,161 s each on 16 vCPUs (AMD EPYC, Intel Xeon)."]}